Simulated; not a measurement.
{"formula": "Zr4CoNiAs2", "space_group": "Pm", "property": "altermagnetism and spin splitting", "method": {"name": "r²SCAN", "program": "dft", "known_error": "Its classing of a given order agreed with a second analysis for all 137 antiferromagnets in our tests, so it is as sure as the calculated order and structure."}, "notes": ["The remaining notes are on the crystal's structure and ground state.", "r²SCAN puts the magnetic metals Cr, Fe and Co too low in energy beside many of their compounds, so one that has been made can seem unstable, most of all where that element is among its competing phases."], "caution": "The crystal's structure or ground state is in some doubt; see the notes after the results.", "structure": {"cell": {"a": 5.34, "b": 3.706, "c": 7.596, "beta": 109.72}, "sites": [["Zr", "1a", 0, 0, 0], ["Zr", "1a", 0.472, 0, 0.485], ["Zr", "1b", 0.0706, 0.5, 0.6487], ["Zr", "1b", 0.5412, 0.5, 0.1261], ["Co", "1a", 0.3995, 0, 0.8635], ["Ni", "1b", 0.1343, 0.5, 0.2728], ["As", "1a", 0.9063, 0, 0.3561], ["As", "1b", 0.6361, 0.5, 0.7747]], "relaxed_in": "r²SCAN", "starting_structure": "a calculated one from the Open Quantum Materials Database"}, "values": {"is_altermagnet": false, "largest_spin_moment_within_a_sphere_μB": 1.11}, "ground_state": {"method": "r²SCAN", "program": "dft", "energy_above_hull_meV_per_atom": 7, "magnetic_order": "antiferromagnetic"}, "notes_on_the_results": {"notes": ["In the calculated order, spins are opposed in all of the Co–Co pairs at 3.71 Å and in all at 5.34 Å. The real crystal's pattern can be another.", "It isn't an altermagnet, since a translation takes one spin's atoms to the other's, which makes the two spins' bands the same at every k-point. None of the orders that were searched is one.", "The remaining notes are on the crystal's structure and ground state.", "Only some starts reach its moments, and DFT often gives such a metal moments that the real one lacks, so this one's may not be real."]}}